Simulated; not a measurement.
{"formula": "La3AsS6", "space_group": "Cmc2_1", "property": "band gap", "method": {"name": "HSE06, without phonons or spin–orbit coupling, but for the values that name the coupling", "program": "dft", "known_error": "In our tests on 150 semiconductors to which it gave 1 to 4 eV, HSE06 missed the measured gap by 0.3 eV on average, and was up to about 1 eV too narrow in ionic ones."}, "notes": ["HSE06's band edges were sought on its k-mesh, at points where the ground state's bands lie at or near their edges, and where its own levels pointed to a narrower gap. So a place that symmetry doesn't fix is usually taken from those bands, and is only rough.", "Coordinates of k are in the reciprocal axes of the conventional cell."], "values": {"band_gap_eV": 2.63, "gap_type": "indirect", "valence_top_at": "near k = (0, 0, 0.28)", "conduction_bottom_at": "near k = (0, 1, 0.25)", "least_direct_gap_eV": 2.79, "least_direct_gap_at": "near k = (0, 1, 0.25)", "band_gap_with_spin_orbit_eV": 2.62}, "structure": {"cell": {"a": 11.015, "b": 13.647, "c": 7.196}, "sites": [["La", "4a", 0, 0.103, 0], ["La", "8b", 0.1879, 0.3976, 0.0655], ["As", "4a", 0, 0.3217, 0.6349], ["S", "4a", 0, 0.2792, 0.2089], ["S", "4a", 0, 0.4722, 0.7977], ["S", "8b", 0.1586, 0.2445, 0.7728], ["S", "8b", 0.1621, 0.0202, 0.2825]], "relaxed_in": "r²SCAN+rVV10", "starting_structure": "a calculated one from the Alexandria database"}, "ground_state": {"method": "r²SCAN+rVV10", "program": "dft", "energy_above_hull_meV_per_atom": 69, "band_gap_eV": 2.08, "magnetic_order": "none"}, "notes_on_the_results": {"notes": ["The gap with spin–orbit coupling is HSE06's, less the 0.01 eV that the coupling takes from the gap in r²SCAN on this structure."]}, "run_times": {"this_property": ["HSE06 single point with band energies (20 atoms, 16 k-points, bands at 3 k-points): 42 s on 16 vCPUs (AMD EPYC).", "r²SCAN single point (20 atoms, 16 k-points): 18 s on 4 vCPUs (AMD EPYC).", "r²SCAN single point (20 atoms, 90 k-points): 20 s on 16 vCPUs (AMD EPYC).", "r²SCAN single point with band energies, 3 runs (20 atoms, 16 k-points): from 17 s (bands at 22 k-points) to 25 s (bands at 48 k-points) on 16 vCPUs (AMD EPYC), summing to 64 s.", "r²SCAN+SOC single point with band energies (20 atoms, 16 k-points, with a search for the band edges over many further k-points): 2.3 min on 16 vCPUs (AMD EPYC).", "Together these used 72 vCPU-minutes.", "Of these, the runs added for a study of the band edges with spin–orbit coupling (methods run: r²SCAN, r²SCAN+SOC) used 61 vCPU-minutes.", "A calculation may also rest on runs that weren't added for it."]}}